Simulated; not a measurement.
{"formula": "LiPuBr3", "space_group": "P2_1/m", "property": "magnetic ground state among collinear orders", "method": {"name": "r²SCAN+U (U = 1 eV on Pu)", "program": "dft", "known_error": "Our tests don't give its error for the magnetic order of a compound of Np or Pu, and it can choose the wrong order, or give one to a crystal that really has none."}, "notes": ["The moments are spins alone, and a site's is that within a sphere whose radius is about 0.4 of its atom's shortest bond.", "The values with spin–orbit coupling rest on a further run, with no atom moved and the spins started along c. All the others leave it out. A small change in an actinide's spin doesn't show that the coupling matters little.", "In our tests, r²SCAN+U put plutonium's dihalides, Pu₂Cl₅ and Pu₂Br₅ 40 to 110 meV per atom below mixtures of the metal and the trihalide. That is doubtful, since a study of the phase diagram of Pu and PuCl₃ found no lower chloride (Los Alamos report LADC-5728).", "The moments on plutonium are the spins alone, without the orbital moment, which opposes the spin and is usually as large or larger. The real moments on plutonium, and their order, may be quite different, or they may vanish. With five 5f electrons plutonium's real moment is about 1 μB at most, and with six it is zero, so a larger spin here doesn't mean a larger real moment.", "The ground state's two gaps alone don't show whether spin–orbit coupling has inverted the bands.", "With spin–orbit coupling a gap in r²SCAN+U is usually too narrow, unless the bands are inverted, so it needn't be nearer the real one than the gap without."], "caution": "Some of these results are doubtful; see the notes after them.", "structure": {"cell": {"a": 6.976, "b": 4.48, "c": 10.412, "beta": 91.64}, "sites": [["Li", "2e", 0.1239, 0.25, 0.4101], ["Pu", "2e", 0.399, 0.25, 0.8256], ["Br", "2e", 0.0358, 0.25, 0.6507], ["Br", "2e", 0.4636, 0.25, 0.3424], ["Br", "2e", 0.748, 0.25, 0.006]], "relaxed_in": "r²SCAN+U (U = 1 eV on Pu)", "starting_structure": "a calculated one from the Alexandria database"}, "values": {"magnetic_order": "ferromagnetic", "kind_of_order_is_decided_in_this_method": false, "net_moment_μB_per_formula_unit": 6.0, "magnetisation_T": 0.43, "site_moments_μB": {"Pu": 5.58}, "with_spin_orbit": {"sizes_of_spin_moments_μB": {"Pu": 5.42}, "net_spin_moment_μB_per_formula_unit": 5.87}, "without_it_on_the_same_k_points": {"sizes_of_spin_moments_μB": {"Pu": 5.58}, "net_spin_moment_μB_per_formula_unit": 6.0}, "list_of_orders": [{"order": "parallel spins", "energy_meV_per_magnetic_atom": 0}, {"order": "spins opposed in none of the Pu–Pu pairs at 4.46 Å, none at 6.98 Å and all at 7.32 Å", "energy_meV_per_magnetic_atom": 0.3}, {"order": "spins opposed in none of the Pu–Pu pairs at 4.46 Å, all at 6.98 Å and none at 7.32 Å", "energy_meV_per_magnetic_atom": 0.5}, {"order": "spins opposed in none of the Pu–Pu pairs at 4.46 Å, all at 6.98 Å and half at 7.32 Å", "energy_meV_per_magnetic_atom": 0.5}, {"order": "spins opposed in all of the Pu–Pu pairs at 4.46 Å, all at 6.98 Å and none at 7.32 Å", "energy_meV_per_magnetic_atom": 12.0}]}, "ground_state": {"method": "r²SCAN+U", "program": "dft", "energy_above_hull_meV_per_atom": 16}, "notes_on_the_results": {"notes": ["By their coarse meshes of k-points, the list's energies can be several meV off.", "The magnetic order is undecided, since the lowest states are too close to rank with confidence. One of them has opposed spins and no net moment, and the values are for another.", "This is the lowest state found from 11 collinear starts. The list's distances and energies, per Pu, are from rougher runs with fewer k-points, on the structure relaxed from parallel spins. With the full k-points, and relaxed only where that promised a gain, the best other state lies 0.3 meV per Pu higher. The gap depends on the order: in r²SCAN+U and on the same k-points, another state, with opposed spins and no net moment, has a gap that is 0.09 eV wider. In the rougher runs, an opposed order at +0.6 meV per Pu has a gap in r²SCAN+U that is 0.16 eV wider than parallel spins'. The list leaves out further states, from +0.6 up.", "The electrons with a U may settle in several states, and this is the lowest that a search found in this cell."]}}